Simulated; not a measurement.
{"formula": "Na2LiCrBr6", "space_group": "R3", "property": "relaxed structure and formation energy", "method": {"name": "r²SCAN+U+rVV10 (U = 1 eV on Cr)", "program": "dft", "known_error": "On oxides and halides with a U in our tests, it missed measured formation enthalpies by 0.03 eV per atom and volumes by 2% on average. Its competing phases and elements may have used any of our builds. Put on one zero, their energies agreed within 0.13 meV per atom in nine of ten, but about one magnetic run in fifty ended in another state."}, "notes": ["A learned potential took the relaxation's first steps, and DFT finished it. No distortion of lower symmetry was looked for, except any that an order of spins or orbitals brings, so the crystal may be unstable against one.", "The hull is built from a list of measured and predicted phases of these elements, in the same method. Most of those were relaxed by a learned potential and then loosely by DFT, which in a few left the potential's cell as it was.", "The energies of the metals with a U, and of O₂, F₂ and Cl₂, each have a shift that is fitted to measured formation enthalpies.", "A label such as Na1 counts that element's sites, in the structure's order.", "The formation energy is relative to bcc Na, bcc Li, Cr's fitted energy and solid Br₂.", "Our list of phases has no other structure of this formula, so none was compared.", "In our tests on five chlorides and bromides, the gap in r²SCAN with a U was up to 1.5 eV too narrow.", "r²SCAN+U+rVV10 can choose the wrong magnetic order, or give one to a crystal that really has none."], "caution": "Some of these results are doubtful; see the notes after them.", "structure": {"cell": {"a": 6.789, "c": 20.315}, "sites": [["Na", "3a", 0, 0, 0], ["Na", "3a", 0, 0, 0.4948], ["Li", "3a", 0, 0, 0.1669], ["Cr", "3a", 0, 0, 0.8245], ["Br", "9b", 0.0171, 0.7069, 0.8991], ["Br", "9b", 0.0086, 0.309, 0.7529]], "relaxed_in": "r²SCAN+U+rVV10 (U = 1 eV on Cr)", "before_relaxation": {"source": "a calculated one from the Alexandria database", "space_group": "R3", "cell": {"a": 6.914, "c": 21.272}, "sites": [["Na", "3a", 0, 0, 0], ["Na", "3a", 0, 0, 0.4948], ["Li", "3a", 0, 0, 0.1679], ["Cr", "3a", 0, 0, 0.8262], ["Br", "9b", 0.0156, 0.7114, 0.8976], ["Br", "9b", 0.0172, 0.3102, 0.7579]]}}, "values": {"formation_energy_eV_per_atom": -1.432, "energy_above_hull_meV_per_atom": 34, "band_gap_eV": 2.39, "gap_is_direct": false, "least_direct_gap_eV": 2.49, "density_g_per_cm3": 3.59, "volume_Å3_per_atom": 27.03, "magnetic_order": "ferromagnetic", "kind_of_order_is_decided_in_this_method": false, "net_moment_μB_per_formula_unit": 3.0, "dimensions_of_bonding": 3, "is_polar": true, "nearest_neighbours_Å": {"Cr–Br": 2.53, "Li–Br": 2.65, "Na–Br": 2.85}, "neighbours": {"Na1": "6 Br (3 at 2.90 and 3 at 2.91 Å) [NaBr₆ octahedron, angles 76 to 99°]", "Na2": "6 Br at 2.85 Å [NaBr₆ octahedron, angles 81 to 97°]", "Li": "6 Br (3 at 2.65 and 3 at 2.84 Å) [LiBr₆ octahedron, angles 80 to 97°]", "Cr": "6 Br (3 at 2.53 and 3 at 2.55 Å) [CrBr₆ octahedron]", "Br1": "1 Cr at 2.55 Å, 1 Li at 2.65 Å and 2 Na at 2.85 and 2.90 Å", "Br2": "1 Cr at 2.53 Å, 1 Li at 2.84 Å and 2 Na at 2.85 and 2.91 Å"}, "shortest_distances_of_other_pairs_Å": {"Na–Li": 3.39, "Na–Cr": 3.56, "Li–Cr": 3.92}, "lowest_mixture_of_other_formulas": [{"formula": "CrBr3", "space_group": "R-3", "share_of_atoms": 0.4, "formation_energy_eV_per_atom": -0.996, "structure_is_from": "the Materials Project"}, {"formula": "NaBr", "space_group": "Fm-3m", "share_of_atoms": 0.4, "formation_energy_eV_per_atom": -1.8, "structure_is_from": "the Materials Project"}, {"formula": "LiBr", "space_group": "Fm-3m", "share_of_atoms": 0.2, "formation_energy_eV_per_atom": -1.736, "structure_is_from": "the Materials Project"}], "energy_above_that_mixture_meV_per_atom": 34}, "notes_on_the_results": {"notes": ["Through its 6 Br, Na1 shares faces with 1 Li and 1 Cr, and corners with 6 Na (Na–Br–Na 125 to 132°), 3 Li and 3 Cr. Through its 6 Br, Na2 shares edges with 3 Li and 3 Cr, and corners with 6 Na (Na–Br–Na 125 to 132°). Through its 6 Br, Li shares a face with 1 Na, edges with 3 Na and 3 Cr, and corners with 3 Na. Through its 6 Br, Cr shares a face with 1 Na, edges with 3 Na and 3 Li, and corners with 3 Na.", "The magnetic order is undecided, since the lowest states are too close to rank with confidence.", "The gap depends on the order: in r²SCAN+U+rVV10 and on the same k-points, another state, with opposed spins and no net moment, has a gap that is 0.06 eV wider.", "Occupations of the d shells' natural orbitals, out of 1 for each spin, with U = 1 eV on Cr: Cr, majority 0.99 × 3, 0.42 × 2 and minority 0.25 × 2, 0.07 × 3.", "The band gap is indirect, from a point near k = (0, 0, 0.65) to a point near k = (0.1, 0.34, 1.02). Both edges of the gap belong to the majority spin. The least direct gap within one spin lies at a point near k = (0.16, 0.18, 0.83). Here k is in the reciprocal axes of the conventional cell."]}, "run_times": {"relaxation_and_ground_state": ["The learned potential PET-OMat, first guess at the structure, which DFT may not use (10 atoms): 5 s on 4 vCPUs (AMD EPYC).", "r²SCAN+U+rVV10 single point, 3 runs (10 atoms, spin-polarised): from 6 s (50 k-points, light settings) to 11 s (50 k-points) on 4 vCPUs (AMD EPYC), summing to 25 s.", "r²SCAN+U+rVV10 single point, 8 runs (spin-polarised): from 7 s (10 atoms, 196 k-points) to 1.9 min (40 atoms, 64 k-points) on 16 vCPUs, summing to 3.9 min.", "r²SCAN+U+rVV10 relaxation (10 atoms, 50 k-points, spin-polarised, 6 steps): 15 s on 16 vCPUs (AMD EPYC).", "r²SCAN+U+rVV10 single point (10 atoms, 50 k-points, light settings): 14 s on 4 vCPUs (AMD EPYC).", "r²SCAN+U+rVV10 single point with band energies, 3 runs (10 atoms, 256 k-points, spin-polarised): from 12 s (bands at 19 k-points) to 56 s (bands at 64 k-points) on 16 vCPUs, summing to 89 s.", "Together these used 94 vCPU-minutes."]}}